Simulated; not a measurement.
{"formula": "Pt3Ge", "space_group": "I4/mcm", "property": "phonon-limited electrical resistivity", "method": {"name": "An attempt at harmonic phonons and their coupling to the electrons by linear response in r²SCAN, without spin–orbit coupling", "program": "dft", "known_error": "In our tests, several metals that have been made had an imaginary phonon in PBEsol, and of the 48 that didn't, three had one in r²SCAN."}, "notes": ["The remaining notes are on the crystal's structure and ground state.", "A real form can lie above another if it is made at high pressure or temperature. DFT can also misrank two forms, as r²SCAN puts rutile above anatase, and hcp Co above bcc."], "caution": "The crystal's structure or ground state is in some doubt; see the notes after the results.", "structure": {"cell": {"a": 5.531, "c": 7.988}, "sites": [["Pt", "4a", 0, 0, 0.25], ["Pt", "8h", 0.1914, 0.6914, 0], ["Ge", "4b", 0, 0.5, 0.25]], "relaxed_in": "r²SCAN", "starting_structure": "a calculated one from the Materials Project"}, "values": {"resistivity_300K_microohm_cm": null}, "ground_state": {"method": "r²SCAN", "program": "dft", "energy_above_hull_meV_per_atom": 13, "magnetic_order": "none"}, "notes_on_the_results": {"notes": ["No value is given. In r²SCAN it has an imaginary harmonic phonon, of 5.4i meV at Γ. The crystal may distort, or be held by its atoms' own motion, or the functional may be wrong. Over the two modes of that frequency, Pt has 57% of the atoms' mean square displacement and Ge 43%. That displacement is 62% in the plane of a and b and 38% along c. Of the mean square motion between Pt and its nearest neighbours (Pt and Ge), 31% is along the bonds and the rest across them. The run stops at the first phonon past about 2.5i meV, so any that it hadn't reached may be more strongly imaginary. Spin–orbit coupling is left out, which may matter with Pt.", "The remaining notes are on the crystal's structure and ground state.", "Another structure of this formula, one built by analogy with a form of Pt₃Si, in space group C2/m, lies 11 meV per atom below the crystal.", "Spin–orbit coupling takes the ground state's density of states at the Fermi level from 0.17 to 0.20 per eV per atom."]}, "run_times": {"this_property": ["r²SCAN single point, 2 runs (8 atoms): 7 s (75 k-points) and 14 s (9×9×9 k-mesh) on 4 vCPUs (AMD EPYC).", "r²SCAN relaxation (8 atoms, 7×7×7 k-mesh, 2 steps): 13 s on 4 vCPUs (AMD EPYC).", "r²SCAN DFPT electron–phonon coupling with its ground state, Boltzmann resistivity and Eliashberg equations, stopped early after an imaginary phonon (8 atoms, 6×6×6 k-mesh, 2×2×2 q-mesh): 4.6 min on 60 vCPUs (Intel Xeon).", "Together these used 4.7 vCPU-hours."]}}